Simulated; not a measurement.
{"formula": "K2BiInO4", "space_group": "P2/m", "property": "electric field gradients and quadrupole couplings", "method": {"name": "r²SCAN", "program": "dft", "known_error": "In our tests on 74 crystals, 83 quadrupole couplings of various elements lay typically 10% from the measured ones, and within 25% four times in five, though small ones can be far off."}, "notes": ["The gradients are for atoms at rest. Vzz is the tensor's principal value of largest size. A coupling is the size of eQVzz/h, for the isotope's tabulated quadrupole moment Q (Stone, IAEA, INDC(NDS)-0833, 2021, and for Bi arXiv:2503.19488). A site's number counts its element's sites in the structure's order. The gradients are calculated with harder PAW data than usual, which can change the gradients at elements other than Bi by about a tenth.", "Spin–orbit coupling is left out, which can move the gradients at and beside Bi and In. In our tests it moved some heavy elements' by next to nothing, and Bi's in Bi₂Se₃ by over half.", "The remaining notes are on the crystal's structure and ground state.", "The gap of an oxide of Zn, Cd, In or tetravalent Sn in r²SCAN is often half the real one.", "With spin–orbit coupling a gap in r²SCAN is usually too narrow, so it needn't be nearer the real one than the gap without."], "values": {"sites": {"K1": {"Vzz_1e21_V_per_m2": -3.03, "asymmetry": 0.25, "isotope": "39K", "quadrupole_coupling_size_MHz": 4.42, "highest_NQR_line_MHz": 2.23}, "K2": {"Vzz_1e21_V_per_m2": -4.49, "asymmetry": 0.26, "isotope": "39K", "quadrupole_coupling_size_MHz": 6.54, "highest_NQR_line_MHz": 3.31}, "Bi": {"Vzz_1e21_V_per_m2": 7.04, "asymmetry": 0.6, "Vzz_axis": "at 56° to its shortest bond (to O)", "isotope": "209Bi", "quadrupole_coupling_size_MHz": 71.8, "highest_NQR_line_MHz": 11.6}, "In": {"Vzz_1e21_V_per_m2": 6.66, "asymmetry": 0.09, "isotope": "115In", "quadrupole_coupling_size_MHz": 124, "highest_NQR_line_MHz": 20.7}, "O1": {"Vzz_1e21_V_per_m2": 3.6, "asymmetry": 0.23, "isotope": "17O", "quadrupole_coupling_size_MHz": 2.23, "highest_NQR_line_MHz": 0.662}, "O2": {"Vzz_1e21_V_per_m2": -3.81, "asymmetry": 0.54, "isotope": "17O", "quadrupole_coupling_size_MHz": 2.36, "highest_NQR_line_MHz": 0.674}}}, "structure": {"cell": {"a": 6.024, "b": 3.447, "c": 6.463, "beta": 107.77}, "sites": [["K", "1a", 0, 0, 0], ["K", "1e", 0.5, 0.5, 0], ["Bi", "1f", 0, 0.5, 0.5], ["In", "1g", 0.5, 0, 0.5], ["O", "2m", 0.2533, 0, 0.6961], ["O", "2n", 0.2858, 0.5, 0.3115]], "relaxed_in": "r²SCAN", "starting_structure": "a calculated one from the Alexandria database"}, "ground_state": {"method": "r²SCAN", "program": "dft", "energy_above_hull_meV_per_atom": 82, "magnetic_order": "none"}, "notes_on_the_results": {"notes": ["By Löwdin's projections, Bi's p orbital along the axis of Vzz holds 0.60 electrons, and the two across it 0.57 each on average. These counts move charge from anions to cations, so they compare only between sites with like neighbours, and to about 0.03 electron. In our tests an imbalance of under 0.2 electron followed the gradient poorly."]}, "run_times": {"this_property": ["r²SCAN single point with electric field gradients (8 atoms, 300 k-points, 800 eV cutoff): 37 s on 4 vCPUs (Intel Xeon).", "r²SCAN single point (8 atoms, 300 k-points): 33 s on 4 vCPUs (Intel Xeon).", "Together these used 4.7 vCPU-minutes."]}}